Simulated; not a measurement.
{"material": "Im-3m Mo(110) on I4/mmm TiGa₃(001)", "family": "joints between two conductors", "design": {"substrate": "TiGa3", "film": "Mo", "fit": 1}, "method": "One abrupt interface between two stoichiometric slabs in vacuum, at 0 K, with the film strained to the substrate. Indices are on the axes of each space group's standard setting. Each crystal was relaxed beforehand in r²SCAN+rVV10 in VASP. The learned potential PET-MAD ranked its faces and endings, and with D3 chose the arrangement, and but for magnetic metals and some other magnets set the film's thinning and inner displacements and each slab's far face, which DFT holds as they are. r²SCAN+rVV10 in our DFT code (PAW, 480 eV, dipole correction) relaxed up to 6 Å on each side of the interface, and the same atoms of each slab alone, for up to three pairs of endings. The values are those of the pair with the highest work of separation less the cost of its two cuts, which is the potential's less what the bare slabs gain in DFT.", "check_against_measurements": {"summary": "The works were compared with published values for 30 pairs. The 6 pairs of solid elements, whose values rest on estimated surface energies, were 0.27 J/m² off (root mean square), but the 24 of a metal on a carbide, nitride or boride, mostly measured as liquid drops and then raised by 28% (the median by which the solid metals' calculated surface energies exceed their liquids' measured surface tensions), were 1.3 J/m² too high on average, and their differences hardly beat predicting none (1.15 against 1.26 J/m²). The work functions of 41 faces, nearly all of elements, were 0.31 eV off, and 0.11 eV too low on average. Works between other compounds, and the distance, are unchecked. About a fifth of the library was added after this comparison: most of its magnets, ordered alloys and semimetals, every crystal of over 24 atoms, and those with Pr, Nd or a noble gas.", "properties": {"work of separation": {"bar": "missed, with an error in a change of 1.18 J/m², against a bar of 0.45 and 1.44 for predicting no change", "least_change_taken_as_resolved": "1.45 J/m²"}, "contact potential": {"bar": "missed, with an error in a change of 0.41 eV, against a bar of 0.30 and 0.82 for predicting no change", "least_change_taken_as_resolved": "0.45 eV"}}}, "warnings": ["Nothing tests how far the two crystals would react in time, or whether this interface could be grown. Other faces, endings or oxygen contents can give very different values."], "substrate": {"formula": "TiGa3", "space_group": "I4/mmm", "lattice_lengths_A": [3.751, 3.751, 8.709], "face": "(001)", "cells_in_the_ending": 1, "outer_planes_before_relaxing": "TiGa, Ga₂ at 2.2 Å", "on_the_relaxed_bare_face": "each element's outermost atom lies at a depth of 0.0 Å for Ga and 0.3 Å for Ti", "bare_work_function_eV": 4.33}, "film": {"formula": "Mo", "space_group": "Im-3m", "lattice_lengths_A": [3.149, 3.149, 3.149], "face": "(110)", "cells_in_the_ending": 1, "outer_planes_before_relaxing": "Mo, Mo at 2.2 Å", "note": "The lattice lengths are the unstrained crystal's, and the bare levels the strained film's.", "bare_work_function_eV": 4.71}, "fit": "6 cells of Mo(110) on 3 of TiGa₃(001), with [1-1-1] along [110], in 42.2 Å² and 72 atoms; the film is strained by +3.2% and −2.7% in the plane and −0.2% along its normal", "values": {"work_of_separation_J_per_m2": 4.67, "shortest_distance_across_A": 2.59, "contact_potential_eV": 0.38}, "standard_errors": {}, "definitions": {"work_of_separation_J_per_m2": "The energy to part the interface into two relaxed slabs, with the film still strained.", "shortest_distance_across_A": "The shortest distance between an atom of the substrate and one of the film.", "contact_potential_eV": "The film's work function less the substrate's, on the bare faces that join."}, "search": ["the learned potential PET-MAD, with D3's dispersion, relaxed 32 placings of 2 pairs of endings, and has a work of separation of 4.97 J/m² for this one", "TiGa₃ ends, before relaxing and in one cell of its face, in TiGa, Ga₂ at 2.2 Å"], "other_endings": ["in the same DFT with TiGa₃ ending in Ga₂, TiGa at 2.2 Å, which ranks 0.25 J/m² behind: contact potential +0.12 eV and work of separation 4.40 J/m², with a bare work function of 4.58 eV for TiGa₃ and Mo–Ga nearest across (its joined cell's furthest atom, of Ga, moved 0.17 Å)"], "bonding": "shortest distance across 2.59 Å (Mo–Ga, the film's atom first); contacts within 1.17 times their covalent radii and 0.7 Å of both atoms' shortest: Mo–Ga 26.1 per nm² at 2.59–3.12 Å, Mo–Ti 23.7 per nm² at 2.69–3.26 Å", "structure": {"cell_A": [[3.751, 3.751, 0.0], [-7.501, 3.751, 0.0], [0.0, 0.0, 38.4]], "symbols": "Ga Ga Ti Ga Ga Ga Ti Ga Ga Ga Ti Ga Ga Ga Ti Ga Ga Ga Ti Ga Ga Ga Ti Ga Ga Ga Ti Ga Ga Ga Ti Ga Ga Ga Ti Ga Mo Mo Mo Mo Mo Mo Mo Mo Mo Mo Mo Mo Mo Mo Mo Mo Mo Mo Mo Mo Mo Mo Mo Mo Mo Mo Mo Mo Mo Mo Mo Mo Mo Mo Mo Mo", "substrate_atoms": 36, "positions_from_the_learned_potential_A": [[-5.63, 3.75, 7.15], [-3.75, 1.88, 7.16], [-3.75, 3.75, 9.4], [-1.87, 5.62, 9.28], [-3.75, 1.88, 11.5], [-5.63, 3.75, 11.5], [-1.87, 5.63, 13.65], [-3.74, 3.75, 13.68], [-5.61, 3.74, 15.86], [-3.73, 1.9, 15.84], [-3.45, 4.07, 17.98], [-1.55, 5.92, 18.26], [1.88, 3.75, 7.15], [-3.75, 5.63, 7.16], [-3.75, 7.5, 9.4], [-5.62, 5.62, 9.28], [-3.75, 5.63, 11.5], [1.88, 3.75, 11.5], [-5.63, 5.62, 13.64], [-3.75, 7.5, 13.68], [1.83, 3.73, 15.81], [-3.76, 5.64, 15.76], [-3.97, 7.24, 17.99], [1.59, 1.7, 18.09], [-1.88, 3.75, 7.15], [0.0, 1.88, 7.16], [0.0, 3.75, 9.4], [-1.87, 1.87, 9.28], [0.0, 1.88, 11.5], [-1.87, 3.75, 11.5], [-1.87, 1.87, 13.65], [0.01, 3.75, 13.67], [-1.84, 3.76, 15.79], [-0.03, 1.83, 15.81], [-0.07, 3.72, 17.94], [-1.94, 1.83, 18.27], [-1.98, 1.73, 31.25], [-3.55, 2.05, 29.13], [-1.99, 1.74, 26.91], [-3.54, 2.04, 24.71], [-1.98, 1.74, 22.49], [-3.58, 2.04, 20.33], [-0.11, 3.61, 31.25], [-1.67, 3.92, 29.13], [-0.11, 3.61, 26.91], [-1.67, 3.92, 24.71], [-0.11, 3.61, 22.48], [-1.67, 3.9, 20.22], [-6.36, 4.86, 31.25], [-0.42, 1.42, 29.13], [-6.36, 4.86, 26.91], [-0.42, 1.42, 24.7], [-6.34, 4.88, 22.46], [-0.3, 1.48, 20.29], [-1.36, 6.11, 31.25], [-2.92, 6.42, 29.13], [-1.36, 6.11, 26.91], [-2.93, 6.43, 24.7], [-1.37, 6.09, 22.48], [-2.96, 6.38, 20.37], [-4.49, 6.73, 31.25], [1.45, 3.3, 29.13], [-4.49, 6.74, 26.91], [1.45, 3.3, 24.7], [-4.49, 6.74, 22.46], [1.5, 3.39, 20.22], [-3.23, 4.23, 31.25], [-4.8, 4.55, 29.13], [-3.24, 4.24, 26.91], [-4.8, 4.55, 24.69], [-3.23, 4.21, 22.49], [-4.79, 4.51, 20.25]], "relaxed_positions_A": [[-5.63, 3.75, 7.15], [-3.75, 1.88, 7.16], [-3.75, 3.75, 9.4], [-1.87, 5.62, 9.28], [-3.75, 1.88, 11.5], [-5.63, 3.75, 11.5], [-1.87, 5.64, 13.68], [-3.74, 3.75, 13.68], [-5.6, 3.74, 15.85], [-3.73, 1.9, 15.87], [-3.48, 4.02, 18.02], [-1.6, 5.89, 18.28], [1.88, 3.75, 7.15], [-3.75, 5.63, 7.16], [-3.75, 7.5, 9.4], [-5.62, 5.62, 9.28], [-3.75, 5.63, 11.5], [1.88, 3.75, 11.5], [-5.62, 5.62, 13.67], [-3.75, 7.5, 13.68], [1.85, 3.76, 15.85], [-3.76, 5.65, 15.84], [-3.9, 7.33, 18.02], [1.68, 1.76, 18.07], [-1.88, 3.75, 7.15], [0.0, 1.88, 7.16], [0.0, 3.75, 9.4], [-1.87, 1.87, 9.28], [0.0, 1.88, 11.5], [-1.87, 3.75, 11.5], [-1.86, 1.88, 13.69], [0.01, 3.76, 13.68], [-1.84, 3.76, 15.85], [-0.0, 1.84, 15.86], [-0.07, 3.71, 17.99], [-1.94, 1.82, 18.29], [-1.99, 1.71, 31.31], [-3.55, 2.03, 29.19], [-1.99, 1.72, 26.98], [-3.55, 2.02, 24.75], [-1.99, 1.73, 22.53], [-3.59, 2.02, 20.35], [-0.12, 3.59, 31.31], [-1.68, 3.9, 29.19], [-0.12, 3.59, 26.98], [-1.68, 3.9, 24.75], [-0.11, 3.6, 22.53], [-1.7, 3.88, 20.26], [-6.37, 4.84, 31.31], [-0.43, 1.4, 29.19], [-6.37, 4.84, 26.98], [-0.43, 1.4, 24.74], [-6.35, 4.86, 22.52], [-0.35, 1.47, 20.33], [-1.37, 6.09, 31.31], [-2.93, 6.4, 29.19], [-1.37, 6.09, 26.98], [-2.93, 6.41, 24.74], [-1.38, 6.08, 22.54], [-2.98, 6.33, 20.42], [-4.49, 6.71, 31.31], [1.45, 3.28, 29.19], [-4.49, 6.72, 26.98], [1.44, 3.28, 24.74], [-4.51, 6.72, 22.52], [1.49, 3.38, 20.26], [-3.24, 4.21, 31.31], [-4.8, 4.53, 29.19], [-3.24, 4.22, 26.98], [-4.81, 4.53, 24.74], [-3.25, 4.19, 22.54], [-4.85, 4.48, 20.28]], "largest_force_eV_per_A": 0.075}, "run_times": ["structure search with the learned potential PET-MAD and D3 (72 atoms): 104 s on 16 vCPUs (AMD EPYC).", "r²SCAN+rVV10 relaxation of a slab in our DFT code, 5 runs (36 to 72 atoms): 46 to 188 s each on 16 vCPUs (AMD EPYC, Intel Xeon).", "r²SCAN+rVV10 single point of a slab in our DFT code, 5 runs (36 to 72 atoms): 37 to 157 s each on 16 vCPUs (AMD EPYC, Intel Xeon)."]}